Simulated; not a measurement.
{"formula": "C31H26N2O4S2", "space_group": "P1", "property": "relaxed structure and formation energy", "method": {"name": "r²SCAN+rVV10", "program": "dft", "known_error": "On molecular and organic crystals with hydrogen in our tests, none with a Hubbard U, it put 14 formation energies 0.1 eV per atom below their measured enthalpies, and made volumes 5% too small, on average. Its competing phases and elements may have used any of our builds. Put on one zero, their energies agreed within 0.13 meV per atom in nine of ten, but about one magnetic run in fifty ended in another state."}, "notes": ["The hull is built from a list of measured and predicted phases of these elements, in the same method. Most of those were relaxed by a learned potential and then loosely by DFT, which in a few left the potential's cell as it was.", "The formation energy leaves out zero-point energy, which matters with so much hydrogen.", "The cohesive energy is relative to free atoms, and not to free molecules.", "An organic compound can lie far above the hull and still keep, since its bonds change only over high barriers.", "The groups are judged by their atoms' distances, and leave out bonds to metals.", "A label such as C1 counts that element's sites, in the structure's order.", "The formation energy is relative to graphite, H₂ molecules, O₂ molecules, N₂ molecules and orthorhombic S₈.", "Our list of phases has no other structure of this formula, so none was compared."], "caution": "Some of these results are doubtful; see the notes after them.", "structure": {"cell": {"a": 7.138, "b": 8.367, "c": 10.429, "alpha": 77.95, "beta": 87.24, "gamma": 88.21}, "sites": [["C", "1a", 0, 0, 0], ["C", "1a", 0.006, 0.8491, 0.0911], ["C", "1a", 0.0272, 0.5384, 0.7857], ["C", "1a", 0.0971, 0.3438, 0.6881], ["C", "1a", 0.1509, 0.3693, 0.4421], ["C", "1a", 0.1722, 0.1154, 0.5724], ["C", "1a", 0.2005, 0.4982, 0.7023], ["C", "1a", 0.2235, 0.2539, 0.3595], ["C", "1a", 0.2349, 0.1034, 0.4366], ["C", "1a", 0.3538, 0.1373, 0.1617], ["C", "1a", 0.3655, 0.987, 0.2392], ["C", "1a", 0.3793, 0.7403, 0.8995], ["C", "1a", 0.4133, 0.1235, 0.0254], ["C", "1a", 0.4366, 0.8706, 0.1575], ["C", "1a", 0.4905, 0.8909, 0.9133], ["C", "1a", 0.5554, 0.6856, 0.8262], ["C", "1a", 0.5762, 0.3967, 0.5045], ["C", "1a", 0.5798, 0.247, 0.5972], ["C", "1a", 0.6475, 0.4047, 0.3792], ["C", "1a", 0.6559, 0.1087, 0.5629], ["C", "1a", 0.6736, 0.7961, 0.891], ["C", "1a", 0.7251, 0.2631, 0.3401], ["C", "1a", 0.732, 0.1107, 0.4339], ["C", "1a", 0.7905, 0.2692, 0.211], ["C", "1a", 0.8079, 0.9688, 0.3962], ["C", "1a", 0.8199, 0.8122, 0.4961], ["C", "1a", 0.8609, 0.1294, 0.171], ["C", "1a", 0.8693, 0.9764, 0.2644], ["C", "1a", 0.9105, 0.4274, 0.7201], ["C", "1a", 0.9287, 0.1363, 0.0396], ["C", "1a", 0.943, 0.8375, 0.2187], ["H", "1a", -0.0167, 0.6662, 0.7727], ["H", "1a", 0.0443, 0.4885, 0.8901], ["H", "1a", 0.0516, 0.0065, 0.8995], ["H", "1a", 0.0612, 0.7407, 0.0597], ["H", "1a", 0.1319, 0.243, 0.7687], ["H", "1a", 0.2113, 0.5865, 0.6094], ["H", "1a", 0.2498, 0.7645, 0.8473], ["H", "1a", 0.3351, 0.4786, 0.7482], ["H", "1a", 0.3562, 0.6576, 0.9941], ["H", "1a", 0.4664, 0.9916, 0.8301], ["H", "1a", 0.5152, 0.5053, 0.5326], ["H", "1a", 0.5219, 0.2422, 0.6961], ["H", "1a", 0.549, 0.73, 0.7203], ["H", "1a", 0.5908, 0.5554, 0.8464], ["H", "1a", 0.6418, 0.5184, 0.3072], ["H", "1a", 0.6561, -0.0051, 0.6348], ["H", "1a", 0.6822, 0.7558, 0.5149], ["H", "1a", 0.7246, 0.7288, 0.9842], ["H", "1a", 0.7883, 0.8647, 0.8343], ["H", "1a", 0.7852, 0.3848, 0.1406], ["H", "1a", 0.8024, 0.3513, 0.7779], ["H", "1a", 0.8656, 0.8339, 0.5893], ["H", "1a", 0.8507, 0.4972, 0.6308], ["H", "1a", 0.9179, 0.724, 0.4656], ["H", "1a", 0.9225, 0.2533, 0.9716], ["H", "1a", 0.9517, 0.72, 0.2852], ["O", "1a", 0.1187, 0.5142, 0.4057], ["O", "1a", 0.1628, 0.0042, 0.6681], ["O", "1a", 0.4203, 0.2334, 0.9288], ["O", "1a", 0.4702, 0.726, 0.1947], ["N", "1a", 0.1265, 0.2787, 0.57], ["N", "1a", 0.4591, 0.9599, 0.0291], ["S", "1a", 0.2823, 0.3258, 0.1939], ["S", "1a", 0.3097, 0.9155, 0.405]], "relaxed_in": "r²SCAN+rVV10", "before_relaxation": {"source": "a measured one from the Crystallography Open Database", "space_group": "P1", "cell": {"a": 7.382, "b": 8.467, "c": 10.489, "alpha": 77.89, "beta": 86.84, "gamma": 87.94}, "sites": [["C", "1a", 0, 0, 0], ["C", "1a", 0.0039, 0.8565, 0.0934], ["C", "1a", 0.0303, 0.5717, 0.7645], ["C", "1a", 0.0903, 0.3683, 0.6784], ["C", "1a", 0.153, 0.3793, 0.4314], ["C", "1a", 0.1758, 0.1289, 0.5725], ["C", "1a", 0.204, 0.5101, 0.697], ["C", "1a", 0.2222, 0.2626, 0.3571], ["C", "1a", 0.2314, 0.123, 0.4352], ["C", "1a", 0.347, 0.1473, 0.1629], ["C", "1a", 0.3599, 0.9966, 0.2394], ["C", "1a", 0.3831, 0.7511, 0.8999], ["C", "1a", 0.4099, 0.1242, 0.0284], ["C", "1a", 0.4296, 0.8764, 0.1547], ["C", "1a", 0.4858, 0.9009, 0.9153], ["C", "1a", 0.553, 0.6994, 0.8285], ["C", "1a", 0.5828, 0.4007, 0.502], ["C", "1a", 0.591, 0.25, 0.5929], ["C", "1a", 0.6437, 0.4112, 0.3802], ["C", "1a", 0.659, 0.1163, 0.5576], ["C", "1a", 0.6638, 0.8104, 0.8904], ["C", "1a", 0.7172, 0.2729, 0.3306], ["C", "1a", 0.727, 0.1277, 0.4303], ["C", "1a", 0.7814, 0.2852, 0.2046], ["C", "1a", 0.7971, 0.9915, 0.3894], ["C", "1a", 0.8132, 0.8288, 0.4853], ["C", "1a", 0.8542, 0.145, 0.1695], ["C", "1a", 0.8601, 0.9901, 0.2574], ["C", "1a", 0.9174, 0.4689, 0.6893], ["C", "1a", 0.9247, 0.1358, 0.037], ["C", "1a", 0.9384, 0.8503, 0.2203], ["H", "1a", 0.0075, 0.6897, 0.7388], ["H", "1a", 0.0223, 0.5346, 0.8606], ["H", "1a", 0.0478, 0.0042, 0.9135], ["H", "1a", 0.0526, 0.7609, 0.0693], ["H", "1a", 0.0963, 0.2804, 0.7585], ["H", "1a", 0.2449, 0.5827, 0.6145], ["H", "1a", 0.2768, 0.7766, 0.845], ["H", "1a", 0.3057, 0.4777, 0.7555], ["H", "1a", 0.351, 0.6765, 0.9836], ["H", "1a", 0.4654, 0.9889, 0.837], ["H", "1a", 0.5333, 0.4939, 0.5293], ["H", "1a", 0.5471, 0.2445, 0.6806], ["H", "1a", 0.5508, 0.7318, 0.7322], ["H", "1a", 0.5861, 0.5833, 0.8561], ["H", "1a", 0.6394, 0.5137, 0.3222], ["H", "1a", 0.6608, 0.0159, 0.6184], ["H", "1a", 0.6937, 0.7798, 0.5022], ["H", "1a", 0.7223, 0.7549, 0.9709], ["H", "1a", 0.7517, 0.8765, 0.8287], ["H", "1a", 0.7768, 0.3851, 0.1432], ["H", "1a", 0.8175, 0.4089, 0.7429], ["H", "1a", 0.8586, 0.8456, 0.5674], ["H", "1a", 0.8751, 0.5297, 0.6046], ["H", "1a", 0.8976, 0.7569, 0.4478], ["H", "1a", 0.9176, 0.2317, 0.9714], ["H", "1a", 0.9459, 0.7517, 0.2829], ["O", "1a", 0.1255, 0.5248, 0.3943], ["O", "1a", 0.1718, 0.0244, 0.6651], ["O", "1a", 0.422, 0.2333, 0.929], ["O", "1a", 0.4624, 0.7374, 0.195], ["N", "1a", 0.1318, 0.297, 0.5626], ["N", "1a", 0.4542, 0.9673, 0.0296], ["S", "1a", 0.2787, 0.3323, 0.1902], ["S", "1a", 0.3059, 0.9303, 0.4051]]}}, "values": {"formation_energy_eV_per_atom": -0.097, "energy_above_hull_meV_per_atom": 215, "cohesive_energy_eV_per_atom": 5.13, "band_gap_eV": 1.04, "gap_is_direct": false, "least_direct_gap_eV": 1.09, "density_g_per_cm3": 1.51, "volume_Å3_per_atom": 9.36, "magnetic_order": "none", "covalent_groups_of_non_metals_per_formula_unit": {"C15H12": 1, "C16H14N2O4S2": 1}, "dimensions_of_bonding": 0, "is_polar": true, "nearest_neighbours_Å": {"C–H": 1.08, "C–O": 1.21, "C–C": 1.35, "C–N": 1.39, "C–S": 1.74}, "neighbours": {"C1, C2, C17, C18, C19, C20, C24, C30 and C31": "1 H at 1.08 to 1.09 Å and 2 C at 1.37 to 1.42 Å (C–C–C 120 to 121°)", "C3, C7, C12, C16, C21 and C29": "2 H at 1.09 Å (109 to 111° apart) and 2 C at 1.54 to 1.55 Å (C–C–C 87 to 89°)", "C4 and C15": "1 H at 1.09 Å, 1 N at 1.45 Å and 2 C at 1.54 to 1.55 Å", "C5, C6, C13 and C14": "1 O at 1.21 Å, 1 N at 1.39 to 1.40 Å and 1 C at 1.49 Å", "C8, C9, C10 and C11": "2 C at 1.35 to 1.49 Å (108° apart) and 1 S at 1.74 Å", "C22, C23, C25, C27 and C28": "3 C at 1.39 to 1.50 Å", "C26": "3 H (2 at 1.09 and 1 at 1.10 Å) and 1 C at 1.50 Å", "H1, H2, H3, H4, H5, H6, H7, H8, H9, H10, H11, H12, H13, H14, H15, H16, H17, H18, H19, H20, H21, H22, H23, H24, H25 and H26": "1 C at 1.08 to 1.10 Å", "O1, O2, O3 and O4": "1 C at 1.21 Å", "N1 and N2": "3 C at 1.39 to 1.45 Å", "S1 and S2": "2 C at 1.74 Å (96° apart)"}, "lowest_mixture_of_other_formulas": [{"formula": "C", "share_of_atoms": 0.439}, {"formula": "CH4", "space_group": "I-43m", "share_of_atoms": 0.192, "formation_energy_eV_per_atom": -0.258, "structure_is_from": "the Materials Project"}, {"formula": "H2O", "space_group": "R-3", "share_of_atoms": 0.185, "formation_energy_eV_per_atom": -1.067, "structure_is_from": "the Materials Project"}, {"formula": "(NH4)2S", "space_group": "Fm-3m", "share_of_atoms": 0.127, "formation_energy_eV_per_atom": -0.377, "structure_is_from": "OQMD"}, {"formula": "(NH4)2S5", "space_group": "P2_1/c", "share_of_atoms": 0.058, "formation_energy_eV_per_atom": -0.3, "structure_is_from": "the Materials Project"}], "energy_above_that_mixture_meV_per_atom": 215}, "measured": ["Measured at 173 K: a = 7.382 Å, b = 8.467 Å, c = 10.489 Å, α = 77.89°, β = 86.84° and γ = 87.94° (Khorasani and Fernandes, Crystal Growth & Design, 2013; COD 4517061). The relaxed volume is 4.9% smaller. In the measured cell, the relaxed fractional coordinates put the farthest atom 0.45 Å from its measured place. One C atom's nearest O in the measured crystal lies at 1.17 Å, and in the relaxed one those two lie 1.21 Å apart. One C atom's 2 nearest C in the measured crystal lie at a mean of 1.37 Å, and in the relaxed one the same atoms lie at a mean of 1.42 Å. Either the calculation or the measurement may be at fault, since published coordinates are often much less sure than the cell."], "notes_on_the_results": {"notes": ["DFT reaches this structure both by itself and after a learned potential has taken the relaxation's first steps. No distortion of lower symmetry was looked for, except any that an order of spins or orbitals brings, so the crystal may be unstable against one.", "The crystal's relaxation moved far from the starting structure.", "The strongest bonds, judged by their lengths, form separate C₁₆H₁₄O₄N₂S₂ and C₁₅H₁₂ groups, and the shortest contact between those is H–H at 2.17 Å. Between atoms other than H it is C–C at 3.16 Å.", "No moments survive from a start with parallel spins.", "The band gap is indirect, from the zone-boundary point k = (0.5, 0, 0) to the zone-boundary point k = (0, 0, 0.5). The least direct gap lies at the zone-boundary point k = (0, 0.5, 0.5). Here k is in the reciprocal axes of the conventional cell.", "In our tests on crystals of molecules, so narrow a gap in r²SCAN+rVV10 was typically 25 to 40% narrower than HSE06's, which may itself be too narrow."]}, "run_times": {"relaxation_and_ground_state": ["The learned potential PET-MAD, first guess at the structure, which DFT may not use (65 atoms): 88 s on 4 vCPUs (AMD EPYC).", "r²SCAN+rVV10 single point, 2 runs (65 atoms, 18 k-points, spin-polarised): 22 to 24 s each on 16 vCPUs (AMD EPYC).", "r²SCAN+rVV10 relaxation, 4 runs (65 atoms): from 27 s (36 k-points, 2 steps) to 69 s (32 k-points, 12 steps) on 16 vCPUs (AMD EPYC), summing to 2.8 min.", "r²SCAN+rVV10 single point with band energies, 2 runs (65 atoms, 18 k-points): 47 s (bands at 73 k-points) and 53 s (bands at 96 k-points) on 16 vCPUs (AMD EPYC).", "Together these used 89 vCPU-minutes."]}}